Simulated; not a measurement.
{"formula": "Y2MgTe3", "space_group": "R-3c", "property": "optical response and colour of a metal", "method": {"name": "r²SCAN+rVV10", "program": "dft", "known_error": "In our tests on 21 metals, its reflectance near 633 nm missed the measured one by 4 percentage points in the median, but by 19 to 28 in copper, TiN and AuAl₂, and in an earlier test by 38 in VN."}, "notes": ["The spectrum is that of independent particles, without local fields or spin–orbit coupling. The free electrons' damping isn't calculated, but taken as 0.1 eV. The transitions between bands are smeared by 0.1 eV, and their lifetimes, which would smooth peaks and dips, are left out.", "A reflectance is a flat surface's at normal incidence, and the colour is that of its mirror reflection in daylight. They and ε are means over polarisations. The film is free-standing and has that mean ε, and the sunlight is AM1.5G. The sphere is far smaller than the wavelength, and a value for a range is a mean over photon energy. The dip is the lowest clear local minimum from 390 to 750 nm, and its place is only rough.", "The lowest plasmon is taken as the first energy at which ε₁ rises through zero with an ε₂ under 2, or under 5 if that zero is sharp. The strongest peak of energy loss can lie far higher. Over 8 eV ε₁ often grazes zero, so the plasmon can be many eV wide, and another zero could have counted. Its energy hasn't been tested against measurement."], "structure": {"cell": {"a": 7.673, "c": 20.637}, "sites": [["Y", "12c", 0, 0, 0.1656], ["Mg", "6b", 0, 0, 0], ["Te", "18e", 0.3351, 0, 0.25]], "relaxed_in": "r²SCAN+rVV10", "starting_structure": "a calculated one from the Alexandria database"}, "values": {"unscreened_plasma_energy_of_free_electrons_eV": 2.9, "least_unscreened_plasma_energy_over_polarisations_eV": 2.68, "polarisation_of_plasmon_and_onset": "along c", "lowest_plasmon_eV": 15.95, "interband_onset_eV": null, "reflectance_percent": {"450 nm": 24, "550 nm": 14, "633 nm": 28, "650 nm": 30}, "permittivity_at_633_nm": {"ε1": 0.7, "ε2": 4.1}, "dip_in_reflectance": {"wavelength_nm": 540, "reflectance_percent": 14}, "interband_ε2": {"0.5 eV": 13, "0.75 eV": 11, "1 eV": 12, "1.25 eV": 10, "1.5 eV": 8.4, "2 eV": 3.6, "3 eV": 4.8, "5 eV": 9.5}, "colour_CIELAB": {"L*": 49, "a*": 19, "b*": -11, "C*": 22}, "sunlight_absorbed_by_an_opaque_piece_percent": 64, "daylight_through_a_10_nm_film_percent": 76, "width_of_hyperbolic_range_eV": 0.0, "absorption_of_a_small_sphere_in_water_um2_per_um3": {"400 to 700 nm": 12, "700 to 1350 nm": 14}, "mean_interband_ε2_from_800_to_2500_nm": 11}, "ground_state": {"method": "r²SCAN+rVV10", "program": "dft", "energy_above_hull_meV_per_atom": 111, "magnetic_order": "none"}, "notes_on_the_results": {"notes": ["The free electrons' plasma energy is 2.90 eV (2.7 across c and 3.3 along c). The plasmon is given for light polarised along c, where the crystal conducts best. That polarisation's ε₁ first rises through zero at 1.41 eV, but with an ε₂ of 3.9 that is too damped to count as a plasmon. With such a loss a zero counts only if its width is under a fifth of its energy, and this one's width is 0.82 eV. The lowest zero that is sharp, or has little loss, is the plasmon at 15.95 eV.", "Up to 8 eV, the mean ε₂ of the transitions between bands has a local peak of 11 at 4.0 eV. For light polarised along c, the ε₂ of the transitions between bands is already over 1 at 0.3 eV, the lowest energy that is looked at, so no onset is given. A clear window, in which it stays under 1 just above the plasmon, is looked for only where the plasmon lies under 5 eV.", "At 633 nm, by axis, ε is −0.71 + 5.0i across c and 3.5 + 2.2i along c. Depending on the polarisation, it reflects 35% across c and 14% along c, a contrast of 21 points.", "Between 0.5 and 5 eV, a small sphere of it in water absorbs with its most prominent peak at 1.97 eV, where its cross-section for each volume is 24 μm² per μm³ and ε is −0.61 + 4.9i for the polarisation that absorbs most. By 5 eV that cross-section has risen further, to 39. The sphere's plasmon needs ε₁ near −3.5 and a small ε₂.", "From 5.58 eV to 6.15 eV, ε₁ is negative for one polarisation and positive for another, and that is the widest of several such stretches. But to count as hyperbolic it has to be larger in size than ε₂ in both, and no such range is 0.05 eV wide. Within that stretch it comes nearest at 5.80 eV, where ε is 0.69 + 9.4i across c and −0.73 + 9.6i along c."]}, "run_times": {"this_property": ["r²SCAN+rVV10 single point with independent-particle optics (12 atoms, 6×6×6 k-mesh, 196 bands, k·p interpolation between the k-points): 29 s on 16 vCPUs (AMD EPYC)."]}}